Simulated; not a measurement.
{"material": "amorphous In₇₄Sn₂₆ oxide", "nominal_atomic_percent": {"In": 28.14, "O": 61.98, "Sn": 9.89}, "how_its_cells_were_made": "The learned potential PET-MAD-S 1.6 cooled 6 melts of about 100 atoms (starting temperature 3600 to 4100 K) at 79 to 260 K/ps, with its pressure corrected to DFT's, to 45% of their starting temperature, and then to 300 K in a few ps. VASP, in r²SCAN+rVV10 without spin, then relaxed each glass's atoms and volume at 0 K. Springs kept the hot anions from pairing. So fast a quench leaves more disorder than a real glass has, and the composition may really crystallise or unmix.", "cell": "Number 4 of 6. One cell's values scatter about the glass's.", "atoms_in_the_cell": {"In": 28, "O": 62, "Sn": 10}, "structure": {"method": "A learned potential's quench, last relaxed in r²SCAN+rVV10 by our DFT code.", "cubic_cell_side_angstrom": 10.943, "positions_angstrom": {"In": [[2.2, 5.42, 7.31], [4.27, 2.93, 10.88], [9.06, 1.68, 0.47], [3.26, 6.12, 10.63], [6.9, 0.67, 8.73], [7.62, 7.01, 4.16], [10.82, 7.79, 4.75], [1.43, 8.74, 2.03], [1.32, 8.41, 7.61], [9.49, 0.15, 3.43], [1.83, 10.45, 5.01], [7.81, 9.35, 6.37], [5.54, 5.91, 1.97], [4.95, 5.36, 5.39], [8.67, 8.13, 1.42], [8.2, 6.17, 7.3], [10.34, 3.51, 5.31], [6.56, 0.26, 1.7], [9.85, 3.3, 8.32], [2.64, 5.46, 3.03], [3.59, 0.45, 7.74], [7.62, 4.61, 10.62], [5.03, 8.77, 3.35], [3.66, 0.46, 2.5], [4.85, 8.44, 6.93], [10.81, 0.39, 7.36], [1.08, 0.48, 10.59], [3.73, 9.5, 10.77]], "O": [[1.85, 6.84, 9.03], [7.88, 8.76, 10.48], [3.91, 6.6, 6.74], [8.68, 10.36, 8.02], [10.64, 8.41, 0.31], [8.87, 7.59, 5.75], [4.91, 1.71, 1.43], [6.91, 2.07, 7.18], [10.59, 1.81, 4.14], [1.81, 1.06, 6.53], [0.56, 2.19, 9.36], [9.31, 6.03, 0.63], [3.6, 4.14, 4.36], [5.35, 6.64, 10.88], [8.51, 2.96, 9.82], [0.2, 9.62, 6.13], [1.06, 5.59, 0.63], [10.92, 4.84, 9.25], [2.06, 2.39, 0.86], [8.08, 0.02, 5.08], [7.79, 6.13, 9.33], [10.04, 7.63, 8.62], [9.47, 7.06, 3.13], [3.03, 9.52, 6.79], [0.93, 4.2, 3.23], [0.58, 9.96, 8.81], [9.81, 2.0, 6.77], [2.2, 10.5, 1.17], [5.72, 4.07, 9.79], [10.45, 3.45, 1.11], [2.8, 7.86, 0.7], [3.02, 9.55, 3.58], [7.22, 0.71, 10.72], [5.0, 9.78, 1.44], [6.34, 2.73, 4.59], [8.27, 9.99, 2.2], [4.27, 6.75, 3.51], [9.48, 4.7, 6.78], [1.06, 6.89, 6.22], [6.87, 4.32, 1.53], [1.3, 3.87, 6.17], [3.81, 4.84, 1.35], [4.88, 8.78, 9.14], [2.3, 1.51, 3.77], [4.29, 1.35, 5.91], [2.85, 4.21, 9.75], [1.03, 6.84, 3.04], [3.82, 3.85, 7.02], [6.88, 7.86, 7.64], [8.05, 1.79, 2.37], [6.41, 5.0, 6.9], [5.53, 10.94, 3.7], [4.87, 1.75, 8.91], [9.94, 0.24, 10.26], [9.22, 4.4, 3.65], [2.92, 0.06, 9.63], [10.72, 0.81, 1.66], [5.95, 10.47, 7.01], [6.76, 7.61, 2.33], [0.18, 9.58, 3.56], [6.54, 5.28, 3.97], [6.13, 8.29, 5.12]], "Sn": [[6.25, 0.95, 5.42], [6.48, 7.65, 9.61], [10.46, 5.37, 2.23], [2.82, 2.69, 5.53], [10.88, 6.63, 10.16], [0.78, 2.29, 2.52], [9.61, 9.39, 9.56], [1.06, 3.71, 10.58], [7.46, 3.52, 3.25], [5.59, 3.43, 7.9]]}}, "density": {"method": "The volume that VASP's r²SCAN+rVV10 gave after the learned potential's quench.", "known_error": "It was 4% from the measured density (root mean square) in 45 oxide glasses and dense films.", "g_per_cm3": 6.84}, "thermal_conductivity": {"method": "Calculated by the harmonic theory of Allen and Feldman, in r²SCAN+rVV10 without spin, by our plane-wave PAW DFT code. That relaxed the cell's atoms again at its volume, to 0.003 eV/Å, and found its force constants by perturbation theory, at 500 eV and Γ. They were interpolated to 4×4×4 wavevectors, with the long-ranged forces of the Born charges. A mode's diffusivity sums its couplings to the others by the heat flux, and we gave that sum's delta function a Gaussian's standard deviation of 1 meV, which is four spacings of the lower half of the modes. The modes have Bose–Einstein statistics, and the structure is frozen at every temperature. Anharmonicity, the long free paths of sound waves, any electrons' heat and a film's interfaces are left out.", "known_error": "It usually reads low, and it failed its check on films. For about 55 bulk oxide glasses at room temperature, it gave a median 0.8 of the measured value, and 0.65 to 1.1 for eight in ten. About a quarter of those were measured as diffusivities, which we multiplied by our own heat capacities. For 19 oxide and nitride films the median was 0.8 too, but that range was 0.5 to 1.6, and it predicted the changes between one laboratory's films no better than assuming none. In–Zn and In–Ga–Zn oxides read 0.45 to 0.75, and no oxide of Hf or Zr could be checked. Other temperatures are nearly unchecked, and the cold values can be much lower still, as Si₃N₄'s was at 100 K.", "at_300_k_w_per_m_k": 0.805, "along_x_y_and_z_at_300_k_w_per_m_k": [0.759, 0.843, 0.812], "by_temperature_w_per_m_k": {"100 K": 0.45, "150 K": 0.592, "200 K": 0.691, "250 K": 0.758, "300 K": 0.805, "400 K": 0.86, "500 K": 0.89, "600 K": 0.908}}, "dielectric_response": {"method": "Perturbation theory in r²SCAN+rVV10 by our DFT code, on a shifted 2×2×2 mesh, with the ions' part from the harmonic modes at Γ. One soft mode can dominate that part in a cell.", "known_error": "These weren't themselves checked against measurements. In 356 oxide cells both constants were a median 2% above those of a method in VASP, whose static constant erred by about 25% against measured oxides. That one was 1.6 to 1.8 times too high for five of nine films with much La or Zr, and only 0.4 to 0.6 of the four highest measured constants, those of Nb₂O₅, SrTa₂O₆, LaLuO₃ and a bismuth borate.", "electronic_dielectric_constant": 4.44, "static_dielectric_constant": 17.0, "mean_born_charges_e": {"In": 3.31, "O": -2.13, "Sn": 3.97}}, "notes_on_the_results": {"remarks": ["1 of the 6 melts showed Bragg peaks at first, and ended amorphous only when cooled again, faster."]}, "run_times": ["r²SCAN+rVV10 relaxation, perturbation theory with a field and Allen–Feldman sums in our DFT code (100 atoms): 623 s on 16 vCPUs (AMD EPYC)."]}